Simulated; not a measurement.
{"step": "BI* + H* → HI* + B*", "face": "Mo(110)", "about": "Part of a network of reactions for the thermal atomic layer deposition of Mo on itself. The slab was cut from the crystal at rev-vdW-DF2's lattice (a = 3.149 Å), and is 6.7 Å thick, with its lowest 50% of atoms held. In rev-vdW-DF2's tests of this slab with Cl, CO and an adatom, a finer k-mesh than the energies' moved an energy of adsorption by up to 0.03 eV (1.5%), a wider cell (where the site was the same) by 0.02 eV (0.8%), and more held layers by 0.02 eV (0.9%), where the percentages are of those energies' mean size. ", "method": "Plane-wave PAW DFT in our DFT code. rev-vdW-DF2 made the structures and vibrations, from starts that learned potentials proposed, and r²SCAN+rVV10, optB88-vdW and RPBE are single points on those structures. optB88-vdW is close kin to rev-vdW-DF2, so their agreement shows little, and RPBE has no dispersion, so it binds large fragments too weakly. A star marks what is adsorbed. Each fragment is alone in its cell on a clean face, where a film that grows is crowded and rough. Energies are electronic, with no zero-point energy unless they say so. The slab is Mo64, with its lowest 32 atoms held, in a cell of 1.12 nm² by 22.5 Å, with a dipole correction. Its k-mesh is 2×2 shifted for structures and 3×3 for energies, which are extrapolated from a Gaussian smearing of 0.2 eV. Each energy had a search for lower electronic states. rev-vdW-DF2's also tested for a magnet, and the other methods have spin only where it found one. Reactants and products are each at their lowest found, and apart, from runs that aren't among those timed here.", "search": "The learned potential PET-MAD began 36 scans and 80 guesses with the bonds half made, and refined the lowest.", "known_errors": ["Against 9 binding energies of H, O and small molecules on Ru, Rh and Ir, derived from measurements, the mean absolute error was 0.33 eV (29% of the mean size) in rev-vdW-DF2, 0.49 (43%) in r²SCAN+rVV10, 0.33 (29%) in optB88-vdW and 0.29 (25%) in RPBE. In rev-vdW-DF2, all of them were too strong. RPBE's error is mostly that of NH₃ and two alkanes, which it binds too weakly or not at all. In rev-vdW-DF2, 7 differences between them of over 0.2 eV (0.61 on average) were 25% off, and 100% had the right sign. So rev-vdW-DF2 missed our pass mark (0.2 eV and 25%, with differences under 50% off and 85% right in sign). Trends between faces are barely tested. No measured case had a halogen, a precursor or a large ligand, or was on Mo or a compound.", "A random 162 steps were searched again on PET-MAD alone, about three times as hard and from another seed. In rev-vdW-DF2 its top was over 0.1 eV lower (about 14% of a typical barrier) in 24, and that much higher in 11. Only 10 of the lower ones were converged saddles that lead to the products, and those were at most 0.5 eV lower.", "As a test of the program alone, VASP made r²SCAN+rVV10 single points on the same structures for 1099 steps of smaller fragments without spin. Its barriers differed from our DFT code's by a mean 0.004 eV (0.6% of their mean size), and by at most 0.03."], "outcome": "Its barrier is unknown, which doesn't show that the step is slow. The search with the potential found no path from these reactants to these products.", "reaction_energy_eV": {"rev-vdW-DF2": 1.46, "r²SCAN+rVV10": 1.56, "optB88-vdW": 1.47, "RPBE": 1.52, "range": "0.10 eV, 7% of their mean size (0.10 eV without RPBE)", "signs": "agree"}, "run_times": ["a search for a fragment's poses with the learned potential PET-MAD (66 atoms): 89 s on 16 vCPUs (AMD EPYC).", "a search for a step's saddles with the learned potential PET-MAD (67 atoms): 354 s on 16 vCPUs (AMD EPYC)."]}